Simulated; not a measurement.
{"formula": "GeSb4Te7", "space_group": "P-3m1", "property": "a calculation that gave no result", "of": {"calculation": "a search for hops in a learned potential", "settings": {"ion": "Te", "by": "interstitial"}}, "method": {"name": "a search for hops in a learned potential, for the crystal as relaxed in r²SCAN+rVV10", "program": "UPET 0.3.1, and the DFT code"}, "notes": ["The remaining notes are on the crystal's structure and ground state.", "Without spin–orbit coupling, a narrow gap in r²SCAN+rVV10 of a compound of Sb, Te, Hg or Tl can be too wide as well as too narrow.", "With spin–orbit coupling a gap in r²SCAN+rVV10 is usually too narrow, so it needn't be nearer the real one than the gap without."], "structure": {"cell": {"a": 4.27, "c": 24.055}, "sites": [["Ge", "1a", 0, 0, 0], ["Sb", "2d", "1/3", "2/3", 0.1528], ["Sb", "2d", "1/3", "2/3", 0.4176], ["Te", "1b", 0, 0, 0.5], ["Te", "2c", 0, 0, 0.2234], ["Te", "2d", "1/3", "2/3", 0.6533], ["Te", "2d", "1/3", "2/3", 0.9304]], "relaxed_in": "r²SCAN+rVV10", "starting_structure": "a calculated one from the Materials Project"}, "ground_state": {"method": "r²SCAN+rVV10", "program": "dft", "energy_above_hull_meV_per_atom": 2, "magnetic_order": "none"}, "notes_on_the_results": {"notes": ["No barrier is given for interstitial Te, since the learned potential PET-MAD lets the extra Te bond to another, as a neutral atom would and an ion wouldn't, so it may have missed the ion's own hops. So DFT had no sound path to calculate. The search ran in the learned potential PET-MAD, in a supercell of 108 atoms that repeats every 12.8 Å, with the crystal's lattice held. The interstitial and its saddles were then relaxed again in a cell of 324 atoms (22.2 Å), whose energies are given. The potential has no notion of charge. The interstitial can rest in several forms. Form A is a pair of Te atoms 2.72 Å apart that share one Te2 site. Form B, which is 0.03 eV higher, is a pair of Te atoms 2.72 Å apart that share one Te3 site. Form C, which is 0.41 eV higher, is at (0.33, 0.67, 0.29), with 2 Sb at 3.48 to 3.51 Å and 6 Te at 3.06 Å. Form D, which is 0.64 eV higher, is at (0.39, 0.19, 0.29), with 5 Sb at 4.08 to 4.70 Å, 2 Te at 2.76 Å and 4 more Te at 3.43 to 3.61 Å. Energies are counted from the interstitial's lowest form. The interstitial's lowest hops are one from form A to form A, in which 2 atoms move together, by 0.78 and 0.78 Å, with its saddle at 0.07 eV; one from form A to form A, in which 3 atoms move together, by 1.19, 1.19 and 1.19 Å, at 0.11 eV; one from form B to form B, in which 2 atoms move together, by 0.81 and 0.81 Å, at 0.12 eV; one from form B to form B, in which 3 atoms move together, by 1.22, 1.15 and 1.15 Å, at 0.20 eV. Of 24 candidate hops, 4 were followed to a saddle. As the potential relaxes them, without DFT, the hops that it followed to a saddle cross the crystal along a, or along a like direction in a separate row at 0.11 eV. That figure doesn't count as a value. Every barrier, place, length and energy here, but the perfect crystal's, comes from structures that the learned potential relaxed and DFT didn't. In the supercell the potential has 0.11 eV for the saddle that limits its own easiest path, and on the same structures, with no atom moved, a second potential, PET-OMat, has 0.12 eV."]}, "run_times": {"this_calculation": ["The learned potential PET-MAD, relaxations and nudged elastic bands for an interstitial's hops (109 atoms, at least 4 paths, minima and saddles relaxed again with 325 atoms): 2.4 min on 16 vCPUs (Intel Xeon)."]}}